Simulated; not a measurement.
{"formula": "LaScZn3", "space_group": "Cmcm", "property": "magnetic ground state among collinear orders", "method": {"name": "r²SCAN", "program": "dft", "known_error": "On metals with no moment on V to Ni or in an f shell in our tests, it told rightly whether a magnet has a net moment or is an antiferromagnet in 4 of 7, gave moments to 7 of 18 that have no magnetic order, and made weak magnets' moments several times too large. Its competing phases and elements may have used any of our builds. Put on one zero, their energies agreed within 0.13 meV per atom in nine of ten, but about one magnetic run in fifty ended in another state."}, "notes": ["The moments are spins alone, and a site's is that within a sphere whose radius is about 0.4 of its atom's shortest bond.", "The polarisation is averaged over about 0.1 eV."], "caution": "Some of these results are doubtful; see the notes after them.", "structure": {"cell": {"a": 3.512, "b": 26.777, "c": 4.489}, "sites": [["La", "4c", 0, 0.0774, 0.25], ["Sc", "4c", 0, 0.788, 0.25], ["Zn", "4c", 0, 0.3716, 0.25], ["Zn", "4c", 0, 0.4759, 0.25], ["Zn", "4c", 0, 0.6818, 0.25]], "relaxed_in": "r²SCAN", "starting_structure": "a calculated one from the Alexandria database"}, "values": {"magnetic_order": "ferromagnetic", "kind_of_order_is_decided_in_this_method": false, "net_moment_μB_per_formula_unit": 0.52, "magnetisation_T": 0.057, "site_moments_μB": {"La": 0.1, "Sc": 0.13}, "spin_polarisation_at_fermi_level_percent": 19, "list_of_orders": [{"order": "parallel spins", "energy_meV_per_magnetic_atom": 0}, {"order": "no moments", "energy_meV_per_magnetic_atom": 5.6}]}, "ground_state": {"method": "r²SCAN", "program": "dft", "energy_above_hull_meV_per_atom": 63}, "notes_on_the_results": {"notes": ["By their coarse meshes of k-points, the list's energies can be several meV off.", "The magnetic order is undecided, since a rougher run with opposed spins, which are slight within the atomic spheres, ended near or below parallel spins and wasn't followed up. The values are for the lowest of the other states. DFT often gives a metal weak moments that the real one lacks, so this one's may not be real.", "No state is clearly lower than this one, of those found from seven collinear starts. The list's distances and energies, per La or Sc atom, are from rougher runs with fewer k-points, on the structure relaxed from parallel spins. With the two compared states relaxed and with the full k-points, the best other state lies 4.8 meV per La or Sc atom higher. One rougher run, whose opposed spins are slight within the atomic spheres, ended 2.5 meV per La or Sc atom above parallel spins, and isn't counted among the other states. So parallel spins may lead by less or not at all."]}}